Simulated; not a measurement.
{"formula": "La4FeGa3O12", "space_group": "P-1", "property": "effective masses", "method": {"name": "r²SCAN+U without spin–orbit coupling or phonons, as the bare bands' conductivity masses, averaged over each edge's carriers at 300 K", "program": "The DFT code and BoltzTraP2 26.3.1"}, "notes": ["A carrier's mass is the harmonic mean over directions.", "The distance to the next band is the least at one k-point, among the states within 0.1 eV of the edge.", "The moments are held in their order, which a real crystal may have lost at 300 K. Another order, even of nearly the same energy, can halve or double a heavy mass.", "Values are capped at 50 mₑ. A heavier mass is only rough, and the interpolation's noise can make it far too light.", "The calculated cell is nearly 4 copies of a smaller one. That folds the bands, so the next band can be the same one, brought from another wavevector.", "These masses can depend strongly on the U, and with the same U two codes differed by a quarter in one of our tests. Real carriers in such a crystal may hop as small polarons, which are left out.", "The remaining notes are on the crystal's structure and ground state.", "In our tests on oxides, the gap in r²SCAN with a U missed measured ones by 0.5 eV on average, and was about as often too wide as too narrow.", "r²SCAN+U can choose the wrong magnetic order, or give one to a crystal that really has none."], "caution": "Some of these results are doubtful; see the notes after them.", "structure": {"cell": {"a": 5.519, "b": 5.515, "c": 9.541, "alpha": 106.86, "beta": 90.21, "gamma": 119.52}, "sites": [["La", "2i", 0.1193, 0.2448, 0.3759], ["La", "2i", 0.3825, 0.7573, 0.1259], ["Fe", "1a", 0, 0, 0], ["Ga", "1f", 0.5, 0, 0.5], ["Ga", "2i", 0.2488, 0.4986, 0.7489], ["O", "2i", 0.0483, 0.6701, 0.8729], ["O", "2i", 0.1469, 0.2095, 0.8524], ["O", "2i", 0.1056, 0.7917, 0.396], ["O", "2i", 0.3544, 0.7899, 0.6447], ["O", "2i", 0.4005, 0.2115, 0.1054], ["O", "2i", 0.4497, 0.3245, 0.6243]], "relaxed_in": "r²SCAN+U (U = 2.5 eV on Fe)", "starting_structure": "a calculated one from the Materials Project"}, "values": {"electron_mass_mₑ": 17, "electron_masses_by_direction_mₑ": {"along [110]": 5.7, "at 7° from the normal to the ab plane": "over 50", "at 7° from [1−10]": "over 50"}, "electron_density_of_states_mass_mₑ": 16, "effective_density_of_conduction_states_at_300_K_per_cm3": 1.6e+21, "distance_to_the_next_conduction_band_of_its_spin_eV": 0.01, "hole_mass_mₑ": 2.8, "hole_masses_by_direction_mₑ": {"along [110]": 0.99, "at 13° from [101]": 15, "at 23° from [1−10]": "over 50"}, "hole_density_of_states_mass_mₑ": 4.8, "effective_density_of_valence_states_at_300_K_per_cm3": 2.7e+20, "distance_to_the_next_valence_band_of_its_spin_eV": 0.19}, "ground_state": {"method": "r²SCAN+U", "program": "dft", "energy_above_hull_meV_per_atom": 8, "magnetic_order": "antiferromagnetic"}, "notes_on_the_results": {"notes": ["Electrons: 5.72 mₑ along [110], 520 at 7° from the normal to the ab plane and 1100 at 7° from [1−10], with a harmonic mean of 16.9. Their density-of-states mass, with all bands and valleys, is 16.1 mₑ. At the edge's own wavevector, the next band of its spin lies 0.09 eV higher. Among the states within 0.1 eV of the edge, that vertical distance falls to about 0.01 eV.", "Holes: 0.99 mₑ along [110], 15.3 at 13° from [101] and 80 at 23° from [1−10], with a harmonic mean of 2.76. Their density-of-states mass, with all bands and valleys, is 4.83 mₑ. At the edge's own wavevector, the next band of its spin lies 0.40 eV lower. Among the states within 0.1 eV of the edge, that vertical distance falls to about 0.19 eV."], "on_the_method": {"known_error": "We have no test on magnets or on bands as narrow as its electrons', whose masses depend strongly on the functional and the U, and whose real carriers often hop as small polarons."}}, "run_times": {"this_property": ["r²SCAN+U single point with band energies, 6 runs (40 atoms, 84 k-points, spin-polarised): from 31 s (bands at 1 k-point) to 5.0 min (bands at 289 k-points) on 16 vCPUs (AMD EPYC), summing to 20 min.", "BoltzTraP2, band interpolation and Boltzmann transport (40 atoms, 10 bands, 599 irreducible k-points): 8 s on 4 vCPUs (AMD EPYC).", "Together these used 5.4 vCPU-hours."]}}